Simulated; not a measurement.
{"formula": "RbAlF4", "space_group": "Pmmn", "property": "orbital make-up of the electronic states", "method": {"name": "r²SCAN, with Löwdin's projections of the states", "program": "our DFT code", "known_error": "In our tests on 61 crystals, our DFT code and VASP agreed within 0.05 eV on a centre and 1 point on a share nine times in ten, but another choice of orbitals often changes a share by 10 to 60% of itself, and typically moves a centre by 0.1 eV, or by 0.3 for an early metal's d and 0.7 for a metal's p."}, "notes": ["Our DFT code projects the states on free atoms' orbitals, made orthogonal by Löwdin's method, and our own script averages over energy, so counts and shares are approximate.", "A shell's centre is the mean energy of the middle 80% of its filled states, over all its element's atoms, and its marks are the means around their 10% and 90% points. Its count includes its share of the bonds, so a formally empty shell has one too.", "What a shell has below the lowest energy that is counted, as in the 2s bands of N, O and F, is left out, so its count can be short.", "Energies are from the valence-band top, and states are counted down to −12 eV, or −17 for Rb 4p. A shell may have gaps between its marks, so its centre is a mean and needn't be a level. Weight in a distant band can pull a mark far out, and the centre too.", "The shares of the highest filled and the lowest empty state are means over any states that are degenerate with them. Those within 0.3 eV can differ, since a flatter band nearby can outweigh that state.", "These states are calculated without spin–orbit coupling, which would split Rb 4p.", "The remaining notes are on the crystal's structure and ground state.", "The gap of a halide in r²SCAN is typically 25 to 35% too narrow, by our tests."], "caution": "Some of these results are doubtful; see the notes after them.", "structure": {"origin_choice": 2, "cell": {"a": 7.226, "b": 7.237, "c": 6.257}, "sites": [["Rb", "2a", 0.25, 0.25, 0.4868], ["Rb", "2b", 0.25, 0.75, 0.4623], ["Al", "4c", 0, 0, 0], ["F", "4e", 0.25, 0.0404, 0.032], ["F", "4f", 0.5391, 0.25, -0.0232], ["F", "8g", 0.0239, -0.0125, 0.7205]], "relaxed_in": "r²SCAN", "starting_structure": "a measured one from the Crystallography Open Database"}, "values": {"filled_shells": {"Rb 4p": {"electrons_per_atom": 6.0, "centre_eV": -6.69, "lower_mark_eV": -7.1, "upper_mark_eV": -6.2}, "Al 3p": {"electrons_per_atom": 0.5, "centre_eV": -3.46, "lower_mark_eV": -5.3, "upper_mark_eV": -1.4}, "F 2p": {"electrons_per_atom": 5.7, "centre_eV": -1.66, "lower_mark_eV": -4.2, "upper_mark_eV": -0.3}}, "shares_within_0.3_eV_of_the_valence_band_top_percent": {"F 2p": 99, "the rest": 1}, "shares_within_0.3_eV_of_the_conduction_band_bottom_percent": {"F 2p": 1, "Al 3p": 1, "the rest": 97}, "shares_of_the_highest_filled_state_percent": {"F 2p": 98, "the rest": 2}, "shares_of_the_lowest_empty_state_percent": {"the rest": 100}}, "ground_state": {"method": "r²SCAN", "program": "our DFT code", "energy_above_hull_meV_per_atom": 0, "magnetic_order": "none"}, "notes_on_the_results": {"notes": ["The highest energy at which Rb 4p holds most of the states is −6.15 eV, and the next band begins 0.05 eV above that.", "The rest of the states lies in shells that aren't named, such as most elements' outer s, or in no orbital, as between the atoms. At the conduction-band bottom it is so large that the named shells are a poor description. Most metals' empty p shells aren't projected on, so their neighbours' counts and shares take in part of that weight."]}, "run_times": {"this_property": ["Our DFT code, r²SCAN single point with density of states (24 atoms, 4×4×4 k-mesh, 576-point k-mesh for the density of states): 30 s on 16 vCPUs (AMD EPYC)."]}}